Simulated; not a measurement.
{"formula": "BAs", "space_group": "F-43m", "property": "the optical frequencies, with the atoms that move in each", "method": {"name": "lattice dynamics at Γ, starting from the crystal as relaxed in LDA", "program": "our DFT code", "run_in": "LDA", "as_run": ["Our DFT code calculated the vibrations at Γ by perturbation theory in LDA, for the relaxed crystal."], "in_general": "The harmonic frequencies at the zone centre of the primitive cell are calculated in the ground state's own method and magnetic order, for a metal or an insulator. They leave out the longitudinal shift, anharmonicity and the rest of the zone, so they can't show that a crystal is stable. Against 15 or more crystals' measurements, r²SCAN's and HSE06's highest frequency was typically 2 or 3% off, more if soft. Our DFT code gives the force constants, or VASP the forces on displaced atoms, from which our own scripts take them. The scripts impose the crystal's symmetry and the acoustic sum rule, and find the modes."}, "notes": ["Our DFT code calculated the vibrations at Γ by perturbation theory in LDA, for the relaxed crystal."], "structure": {"cell": {"a": 4.732}, "sites": [["B", "4a", 0, 0, 0], ["As", "4c", 0.25, 0.25, 0.25]], "relaxed_in": "LDA", "starting_structure": "a measured one from the Crystallography Open Database"}, "values": {"lowest_optical_vibration_at_Γ_in_cm⁻¹": 701, "highest_vibration_at_Γ_without_the_longitudinal_shift_in_cm⁻¹": 701}, "notes_on_the_results": {"notes": ["Optical vibrations at Γ in cm⁻¹: 701 (×3). Its kinetic energy is 87% B and 13% As. In a polar crystal these are the transverse frequencies.", "Each element's frequency in cm⁻¹, if one of its atoms moved in every primitive cell, all in step, with the other atoms held, as a root mean square over sites and directions: B 655 and As 249. That leaves out the forces between an atom and its own copies, the nearest 3.3 Å away, so an atom that moved alone could be far faster. The root mean square of all the frequencies at Γ, with the three acoustic ones as zero, is 496 cm⁻¹."]}, "run_times": {"this_calculation": ["Our DFT code, LDA DFPT Γ-point phonons with their ground state (2 atoms, 7×7×7 k-mesh): 2 s on 4 vCPUs (Intel Xeon)."]}}